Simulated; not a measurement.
{"material": "amorphous Fe₆₅B₂₈C₇", "nominal_atomic_percent": {"B": 28.0, "C": 7.0, "Fe": 65.0}, "how_its_cells_were_made": "The learned potential PET-OMat-S 1.0 cooled 4 melts of about 100 atoms (starting temperature 2300 to 2500 K) at 64 to 69 K/ps, with its pressure corrected to DFT's, to 45% of their starting temperature, and then to 300 K in a few ps. VASP, in r²SCAN at one k-point, with collinear spin from a ferromagnetic start, then relaxed each glass's atoms and volume at 0 K. So fast a quench leaves more disorder than a real glass has, and the composition may really crystallise or unmix.", "cell": "Number 1 of 4. One cell's values scatter about the glass's.", "atoms_in_the_cell": {"B": 28, "C": 7, "Fe": 65}, "structure": {"method": "A learned potential's quench, relaxed in r²SCAN by VASP.", "cubic_cell_side_angstrom": 9.85, "positions_angstrom": {"B": [[8.43, 2.02, 5.9], [8.44, 8.83, 5.28], [4.49, 8.72, 0.56], [8.08, 7.83, 0.89], [1.99, 0.41, 5.58], [1.49, 9.69, 0.82], [4.06, 9.07, 7.46], [4.84, 0.54, 1.01], [7.56, 0.46, 5.92], [5.55, 3.95, 6.12], [1.51, 1.04, 7.27], [5.68, 5.68, 5.75], [1.41, 4.83, 3.04], [2.48, 9.71, 3.91], [0.15, 6.74, 8.46], [7.72, 4.5, 1.2], [1.49, 6.96, 5.63], [0.22, 2.77, 9.71], [4.61, 2.48, 6.05], [0.65, 7.77, 2.54], [9.54, 8.91, 8.11], [1.5, 4.14, 7.17], [8.54, 7.65, 8.79], [9.21, 6.88, 1.89], [1.41, 9.35, 2.57], [8.72, 1.64, 9.74], [5.58, 4.86, 2.66], [1.74, 6.8, 9.38]], "C": [[3.75, 7.08, 2.66], [8.42, 5.01, 4.99], [6.79, 4.35, 8.34], [4.97, 6.12, 9.44], [9.16, 2.18, 2.84], [3.91, 3.87, 0.86], [7.2, 9.63, 3.01]], "Fe": [[8.28, 0.93, 4.1], [5.16, 6.71, 3.98], [5.35, 5.38, 7.78], [5.74, 2.73, 7.89], [2.24, 6.92, 3.71], [4.29, 4.16, 4.47], [9.74, 6.06, 3.88], [2.26, 3.01, 3.39], [3.53, 1.21, 7.23], [9.61, 3.91, 1.83], [9.27, 3.33, 4.49], [5.78, 4.46, 0.4], [3.87, 1.33, 4.48], [9.75, 2.77, 7.42], [4.28, 8.92, 2.9], [0.67, 8.66, 4.54], [6.7, 4.56, 4.34], [2.03, 3.49, 1.07], [6.47, 7.4, 9.32], [8.38, 8.17, 3.26], [5.54, 7.63, 6.7], [0.67, 1.58, 1.47], [9.71, 0.38, 6.32], [7.84, 5.98, 7.75], [1.94, 4.86, 5.07], [7.16, 6.24, 2.19], [7.68, 1.38, 7.79], [6.4, 8.87, 1.46], [7.55, 6.8, 5.2], [1.12, 5.96, 1.41], [3.54, 3.98, 7.11], [8.13, 3.58, 9.33], [6.42, 2.23, 5.02], [3.44, 5.15, 2.38], [9.74, 5.23, 6.38], [2.61, 7.88, 1.18], [5.51, 9.81, 8.82], [4.16, 2.27, 9.69], [8.65, 5.94, 0.19], [3.62, 8.77, 5.4], [9.61, 7.56, 6.52], [8.4, 0.61, 1.75], [7.55, 8.7, 7.21], [2.97, 0.86, 2.03], [6.57, 1.72, 0.39], [7.28, 3.03, 2.49], [1.87, 8.71, 7.25], [0.86, 1.22, 3.86], [7.65, 3.86, 6.57], [1.88, 6.13, 7.47], [0.28, 8.11, 0.31], [1.88, 2.55, 5.8], [4.97, 6.8, 1.32], [3.63, 6.38, 5.96], [3.04, 0.09, 9.33], [8.0, 9.53, 9.48], [0.64, 4.69, 9.07], [0.5, 0.63, 9.0], [2.03, 2.63, 8.58], [6.31, 9.0, 4.62], [5.81, 1.03, 2.85], [3.78, 7.49, 8.71], [4.65, 2.93, 2.34], [3.22, 5.22, 9.56], [5.54, 0.44, 6.47]]}}, "density": {"method": "The volume that VASP's r²SCAN gave after the learned potential's quench.", "known_error": "Against 31 measured amorphous metals it was 3% high on average, and its root-mean-square error in a change was 9%.", "g_per_cm3": 6.98}}